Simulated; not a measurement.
{"series": "dissociative adsorption, as the face changes (reaction: GeCl₄(g) → GeCl₃* + Cl*; crystal: Si; cover of the other sites: H)", "what_changes": "the face", "about": "These values are gathered from the members' own records, and the series may have further members that aren't given here. A pair of members is compared in the methods that have both. The methods disagree on it if two put it in opposite orders, each by more than any stated margin, and it's otherwise too close to tell if one is within that margin. Signs are counted likewise. A percentage is null where the mean size is within the margin. Agreement between methods doesn't show that they're right.", "quantities": [{"quantity": "the barrier from the lowest earlier minimum on the surface to the saddle, in eV", "methods_and_checks": [{"for": ["(001)-2×1 with rebonded SB steps, at two neighbouring rebonded atoms at a step's foot (bare Si and bare Si)", "(001)-2×1 with unrebonded SB steps, at two neighbouring atoms of a step's edge (bare Si and bare Si)", "(111), at two neighbouring top atoms (bare Si and bare Si)"], "about": "Plane-wave PAW DFT on slabs in the DFT code, with no zero-point terms. A learned potential proposed the structures, r²SCAN+rVV10 converged them, and any other method is a single point on those. This sort of step missed our check against measurements. Against 3 measured activation energies of hydrides' and HCl's sticking on Si(001) and Ge(001), with zero-point terms added and the lowest of our mechanisms for each, r²SCAN+rVV10 was off by 0.33 eV on average (98% of their mean size), and too low in each. On the same structures the error was 0.26 eV (77%) in HSE06-D3(BJ), 0.21 eV (62%) in rev-vdW-DF2, 0.19 eV (57%) in RPBE. An apparent activation energy of sticking is only a rough measure of the saddle's energy from the gas. RPBE has no dispersion term, so can put a state that dispersion binds, as it does a large adsorbed molecule, far too high. The methods' agreement is therefore also counted without it."}, {"for": ["(001)-2×1, at the two atoms of one dimer (bare Si and bare Si)", "(110), at two bonded surface atoms (bare Si and bare Si)"], "about": "Plane-wave PAW DFT on slabs in the DFT code, with no zero-point terms. A learned potential proposed the structures, r²SCAN+rVV10 converged them, and any other method is a single point on those. This sort of step missed our check against measurements. Against 3 measured activation energies of hydrides' and HCl's sticking on Si(001) and Ge(001), with zero-point terms added and the lowest of our mechanisms for each, r²SCAN+rVV10 was off by 0.33 eV on average (98% of their mean size), and too low in each. On the same structures the error was 0.26 eV (77%) in HSE06-D3(BJ), 0.21 eV (62%) in rev-vdW-DF2, 0.19 eV (57%) in RPBE. An apparent activation energy of sticking is only a rough measure of the saddle's energy from the gas. RPBE has no dispersion term, so can put a state that dispersion binds, as it does a large adsorbed molecule, far too high. The methods' agreement is therefore also counted without it. A value “on a cluster” is a hybrid's on the slab, corrected to the named method on a cluster that is cut from it, and so isn't independent of that hybrid's."}], "members": [{"member": "(001)-2×1 with rebonded SB steps, at two neighbouring rebonded atoms at a step's foot (bare Si and bare Si)", "note": "Its own record lists a doubt.", "r²SCAN+rVV10": 0.12, "HSE06-D3(BJ)": 0.09, "rev-vdW-DF2": 0.02, "RPBE": 0.26}, {"member": "(001)-2×1 with unrebonded SB steps, at two neighbouring atoms of a step's edge (bare Si and bare Si)", "note": "No path was found."}, {"member": "(001)-2×1, at the two atoms of one dimer (bare Si and bare Si)", "r²SCAN+rVV10": 0.09, "HSE06-D3(BJ)": 0.1, "rev-vdW-DF2": 0.04, "RPBE": 0.14, "ωB97M-V on a cluster": 0.15}, {"member": "(110), at two bonded surface atoms (bare Si and bare Si)", "r²SCAN+rVV10": 0.09, "CCSD(T) on a cluster": 0.23, "HSE06-D3(BJ)": 0.14, "rev-vdW-DF2": 0.05, "RPBE": 0.24, "ωB97M-V on a cluster": 0.18}, {"member": "(111), at two neighbouring top atoms (bare Si and bare Si)", "r²SCAN+rVV10": 0.09, "HSE06-D3(BJ)": 0.19, "rev-vdW-DF2": -0.09, "RPBE": -0.01}], "agreement": {"margin": 0.03, "all methods but RPBE and ωB97M-V on a cluster and CCSD(T) on a cluster": {"on_each_member's_sign": {"agree": 2, "disagree": 1, "too_close_to_tell": 1}, "on_each_pair's_order": {"agree": 0, "disagree": 3, "too_close_to_tell": 3}}, "all methods": {"on_each_member's_sign": {"agree": 2, "disagree": 1, "too_close_to_tell": 1}, "on_each_pair's_order": {"agree": 0, "disagree": 3, "too_close_to_tell": 3}}, "HSE06-D3(BJ) against r²SCAN+rVV10": {"on_each_member's_sign": {"agree": 4, "disagree": 0}, "on_each_pair's_order": {"agree": 0, "disagree": 0, "too_close_to_tell": 6}, "mean_difference": 0.0325, "mean_absolute_difference_as_percent_of_the_mean_size": 48.7, "mean_absolute_difference_in_changes_between_members_as_percent_of_their_mean_size": null}, "rev-vdW-DF2 against r²SCAN+rVV10": {"on_each_member's_sign": {"agree": 2, "disagree": 1, "too_close_to_tell": 1}, "on_each_pair's_order": {"agree": 0, "disagree": 0, "too_close_to_tell": 6}, "mean_difference": -0.0925, "mean_absolute_difference_as_percent_of_the_mean_size": 94.9, "mean_absolute_difference_in_changes_between_members_as_percent_of_their_mean_size": null}, "RPBE against r²SCAN+rVV10": {"on_each_member's_sign": {"agree": 3, "disagree": 0, "too_close_to_tell": 1}, "on_each_pair's_order": {"agree": 0, "disagree": 0, "too_close_to_tell": 6}, "mean_difference": 0.06, "mean_absolute_difference_as_percent_of_the_mean_size": 112.8, "mean_absolute_difference_in_changes_between_members_as_percent_of_their_mean_size": null}, "ωB97M-V on a cluster against r²SCAN+rVV10": {"on_each_member's_sign": {"agree": 2, "disagree": 0}, "on_each_pair's_order": {"agree": 0, "disagree": 0, "too_close_to_tell": 1}, "mean_difference": 0.075, "mean_absolute_difference_as_percent_of_the_mean_size": 83.3, "mean_absolute_difference_in_changes_between_members_as_percent_of_their_mean_size": null}}}, {"quantity": "the largest rise on the whole way from the reactants to the products, any desorption included, in eV", "methods_and_checks": [{"for": ["(001)-2×1 with rebonded SB steps, at two neighbouring rebonded atoms at a step's foot (bare Si and bare Si)", "(001)-2×1 with unrebonded SB steps, at two neighbouring atoms of a step's edge (bare Si and bare Si)", "(111), at two neighbouring top atoms (bare Si and bare Si)"], "about": "Plane-wave PAW DFT on slabs in the DFT code, with no zero-point terms. A learned potential proposed the structures, r²SCAN+rVV10 converged them, and any other method is a single point on those. This sort of step missed our check against measurements. Against 3 measured activation energies of hydrides' and HCl's sticking on Si(001) and Ge(001), with zero-point terms added and the lowest of our mechanisms for each, r²SCAN+rVV10 was off by 0.33 eV on average (98% of their mean size), and too low in each. On the same structures the error was 0.26 eV (77%) in HSE06-D3(BJ), 0.21 eV (62%) in rev-vdW-DF2, 0.19 eV (57%) in RPBE. An apparent activation energy of sticking is only a rough measure of the saddle's energy from the gas. RPBE has no dispersion term, so can put a state that dispersion binds, as it does a large adsorbed molecule, far too high. The methods' agreement is therefore also counted without it."}, {"for": ["(001)-2×1, at the two atoms of one dimer (bare Si and bare Si)", "(110), at two bonded surface atoms (bare Si and bare Si)"], "about": "Plane-wave PAW DFT on slabs in the DFT code, with no zero-point terms. A learned potential proposed the structures, r²SCAN+rVV10 converged them, and any other method is a single point on those. This sort of step missed our check against measurements. Against 3 measured activation energies of hydrides' and HCl's sticking on Si(001) and Ge(001), with zero-point terms added and the lowest of our mechanisms for each, r²SCAN+rVV10 was off by 0.33 eV on average (98% of their mean size), and too low in each. On the same structures the error was 0.26 eV (77%) in HSE06-D3(BJ), 0.21 eV (62%) in rev-vdW-DF2, 0.19 eV (57%) in RPBE. An apparent activation energy of sticking is only a rough measure of the saddle's energy from the gas. RPBE has no dispersion term, so can put a state that dispersion binds, as it does a large adsorbed molecule, far too high. The methods' agreement is therefore also counted without it. A value “on a cluster” is a hybrid's on the slab, corrected to the named method on a cluster that is cut from it, and so isn't independent of that hybrid's."}], "members": [{"member": "(001)-2×1 with rebonded SB steps, at two neighbouring rebonded atoms at a step's foot (bare Si and bare Si)", "note": "Its own record lists a doubt.", "r²SCAN+rVV10": 0.12, "HSE06-D3(BJ)": 0.09, "rev-vdW-DF2": 0.02, "RPBE": 0.49}, {"member": "(001)-2×1 with unrebonded SB steps, at two neighbouring atoms of a step's edge (bare Si and bare Si)", "note": "No path was found."}, {"member": "(001)-2×1, at the two atoms of one dimer (bare Si and bare Si)", "r²SCAN+rVV10": 0.09, "HSE06-D3(BJ)": 0.1, "rev-vdW-DF2": 0.04, "RPBE": 0.34, "ωB97M-V on a cluster": 0.15}, {"member": "(110), at two bonded surface atoms (bare Si and bare Si)", "r²SCAN+rVV10": 0.09, "CCSD(T) on a cluster": 0.23, "HSE06-D3(BJ)": 0.14, "rev-vdW-DF2": 0.05, "RPBE": 0.47, "ωB97M-V on a cluster": 0.18}, {"member": "(111), at two neighbouring top atoms (bare Si and bare Si)", "r²SCAN+rVV10": 0.09, "HSE06-D3(BJ)": 0.19, "rev-vdW-DF2": 0.0, "RPBE": 0.22}], "agreement": {"margin": 0.03, "all methods but RPBE and ωB97M-V on a cluster and CCSD(T) on a cluster": {"on_each_member's_sign": {"agree": 2, "disagree": 0, "too_close_to_tell": 2}, "on_each_pair's_order": {"agree": 0, "disagree": 2, "too_close_to_tell": 4}}, "all methods": {"on_each_member's_sign": {"agree": 2, "disagree": 0, "too_close_to_tell": 2}, "on_each_pair's_order": {"agree": 0, "disagree": 3, "too_close_to_tell": 3}}, "HSE06-D3(BJ) against r²SCAN+rVV10": {"on_each_member's_sign": {"agree": 4, "disagree": 0}, "on_each_pair's_order": {"agree": 0, "disagree": 0, "too_close_to_tell": 6}, "mean_difference": 0.0325, "mean_absolute_difference_as_percent_of_the_mean_size": 48.7, "mean_absolute_difference_in_changes_between_members_as_percent_of_their_mean_size": null}, "rev-vdW-DF2 against r²SCAN+rVV10": {"on_each_member's_sign": {"agree": 2, "disagree": 0, "too_close_to_tell": 2}, "on_each_pair's_order": {"agree": 0, "disagree": 0, "too_close_to_tell": 6}, "mean_difference": -0.07, "mean_absolute_difference_as_percent_of_the_mean_size": 71.8, "mean_absolute_difference_in_changes_between_members_as_percent_of_their_mean_size": null}, "RPBE against r²SCAN+rVV10": {"on_each_member's_sign": {"agree": 4, "disagree": 0}, "on_each_pair's_order": {"agree": 0, "disagree": 0, "too_close_to_tell": 6}, "mean_difference": 0.282, "mean_absolute_difference_as_percent_of_the_mean_size": 289.7, "mean_absolute_difference_in_changes_between_members_as_percent_of_their_mean_size": null}, "ωB97M-V on a cluster against r²SCAN+rVV10": {"on_each_member's_sign": {"agree": 2, "disagree": 0}, "on_each_pair's_order": {"agree": 0, "disagree": 0, "too_close_to_tell": 1}, "mean_difference": 0.075, "mean_absolute_difference_as_percent_of_the_mean_size": 83.3, "mean_absolute_difference_in_changes_between_members_as_percent_of_their_mean_size": null}}}, {"quantity": "the saddle's energy from the gas, in eV", "methods_and_checks": [{"for": ["(001)-2×1 with rebonded SB steps, at two neighbouring rebonded atoms at a step's foot (bare Si and bare Si)", "(001)-2×1 with unrebonded SB steps, at two neighbouring atoms of a step's edge (bare Si and bare Si)", "(111), at two neighbouring top atoms (bare Si and bare Si)"], "about": "Plane-wave PAW DFT on slabs in the DFT code, with no zero-point terms. A learned potential proposed the structures, r²SCAN+rVV10 converged them, and any other method is a single point on those. This sort of step missed our check against measurements. Against 3 measured activation energies of hydrides' and HCl's sticking on Si(001) and Ge(001), with zero-point terms added and the lowest of our mechanisms for each, r²SCAN+rVV10 was off by 0.33 eV on average (98% of their mean size), and too low in each. On the same structures the error was 0.26 eV (77%) in HSE06-D3(BJ), 0.21 eV (62%) in rev-vdW-DF2, 0.19 eV (57%) in RPBE. An apparent activation energy of sticking is only a rough measure of the saddle's energy from the gas. RPBE has no dispersion term, so can put a state that dispersion binds, as it does a large adsorbed molecule, far too high. The methods' agreement is therefore also counted without it."}, {"for": ["(001)-2×1, at the two atoms of one dimer (bare Si and bare Si)", "(110), at two bonded surface atoms (bare Si and bare Si)"], "about": "Plane-wave PAW DFT on slabs in the DFT code, with no zero-point terms. A learned potential proposed the structures, r²SCAN+rVV10 converged them, and any other method is a single point on those. This sort of step missed our check against measurements. Against 3 measured activation energies of hydrides' and HCl's sticking on Si(001) and Ge(001), with zero-point terms added and the lowest of our mechanisms for each, r²SCAN+rVV10 was off by 0.33 eV on average (98% of their mean size), and too low in each. On the same structures the error was 0.26 eV (77%) in HSE06-D3(BJ), 0.21 eV (62%) in rev-vdW-DF2, 0.19 eV (57%) in RPBE. An apparent activation energy of sticking is only a rough measure of the saddle's energy from the gas. RPBE has no dispersion term, so can put a state that dispersion binds, as it does a large adsorbed molecule, far too high. The methods' agreement is therefore also counted without it. A value “on a cluster” is a hybrid's on the slab, corrected to the named method on a cluster that is cut from it, and so isn't independent of that hybrid's."}], "members": [{"member": "(001)-2×1 with rebonded SB steps, at two neighbouring rebonded atoms at a step's foot (bare Si and bare Si)", "note": "Its own record lists a doubt.", "r²SCAN+rVV10": -0.3, "HSE06-D3(BJ)": -0.5, "rev-vdW-DF2": -0.41, "RPBE": 0.49}, {"member": "(001)-2×1 with unrebonded SB steps, at two neighbouring atoms of a step's edge (bare Si and bare Si)", "note": "No path was found."}, {"member": "(001)-2×1, at the two atoms of one dimer (bare Si and bare Si)", "r²SCAN+rVV10": -0.31, "HSE06-D3(BJ)": -0.47, "rev-vdW-DF2": -0.37, "RPBE": 0.34, "ωB97M-V on a cluster": -0.4}, {"member": "(110), at two bonded surface atoms (bare Si and bare Si)", "r²SCAN+rVV10": -0.29, "CCSD(T) on a cluster": -0.23, "HSE06-D3(BJ)": -0.41, "rev-vdW-DF2": -0.33, "RPBE": 0.47, "ωB97M-V on a cluster": -0.33}, {"member": "(111), at two neighbouring top atoms (bare Si and bare Si)", "r²SCAN+rVV10": -0.3, "HSE06-D3(BJ)": -0.38, "rev-vdW-DF2": -0.51, "RPBE": 0.21}], "agreement": {"margin": 0.03, "all methods but RPBE and ωB97M-V on a cluster and CCSD(T) on a cluster": {"on_each_member's_sign": {"agree": 4, "disagree": 0}, "on_each_pair's_order": {"agree": 0, "disagree": 2, "too_close_to_tell": 4}}, "all methods": {"on_each_member's_sign": {"agree": 0, "disagree": 4}, "on_each_pair's_order": {"agree": 0, "disagree": 3, "too_close_to_tell": 3}}, "HSE06-D3(BJ) against r²SCAN+rVV10": {"on_each_member's_sign": {"agree": 4, "disagree": 0}, "on_each_pair's_order": {"agree": 0, "disagree": 0, "too_close_to_tell": 6}, "mean_difference": -0.14, "mean_absolute_difference_as_percent_of_the_mean_size": 46.7, "mean_absolute_difference_in_changes_between_members_as_percent_of_their_mean_size": null}, "rev-vdW-DF2 against r²SCAN+rVV10": {"on_each_member's_sign": {"agree": 4, "disagree": 0}, "on_each_pair's_order": {"agree": 0, "disagree": 0, "too_close_to_tell": 6}, "mean_difference": -0.105, "mean_absolute_difference_as_percent_of_the_mean_size": 35.0, "mean_absolute_difference_in_changes_between_members_as_percent_of_their_mean_size": null}, "RPBE against r²SCAN+rVV10": {"on_each_member's_sign": {"agree": 0, "disagree": 4}, "on_each_pair's_order": {"agree": 0, "disagree": 0, "too_close_to_tell": 6}, "mean_difference": 0.677, "mean_absolute_difference_as_percent_of_the_mean_size": 225.8, "mean_absolute_difference_in_changes_between_members_as_percent_of_their_mean_size": null}, "ωB97M-V on a cluster against r²SCAN+rVV10": {"on_each_member's_sign": {"agree": 2, "disagree": 0}, "on_each_pair's_order": {"agree": 0, "disagree": 0, "too_close_to_tell": 1}, "mean_difference": -0.065, "mean_absolute_difference_as_percent_of_the_mean_size": 21.7, "mean_absolute_difference_in_changes_between_members_as_percent_of_their_mean_size": null}}}, {"quantity": "the adsorption energy, in eV", "methods_and_checks": [{"for": ["(001)-2×1 with rebonded SB steps, at two neighbouring rebonded atoms at a step's foot (bare Si and bare Si)", "(001)-2×1 with unrebonded SB steps, at two neighbouring atoms of a step's edge (bare Si and bare Si)", "(111), at two neighbouring top atoms (bare Si and bare Si)"], "about": "Plane-wave PAW DFT on slabs in the DFT code, with no zero-point terms. A learned potential proposed the structures, r²SCAN+rVV10 converged them, and any other method is a single point on those. This sort of step missed our check against measurements. Against 3 measured activation energies of hydrides' and HCl's sticking on Si(001) and Ge(001), with zero-point terms added and the lowest of our mechanisms for each, r²SCAN+rVV10 was off by 0.33 eV on average (98% of their mean size), and too low in each. On the same structures the error was 0.26 eV (77%) in HSE06-D3(BJ), 0.21 eV (62%) in rev-vdW-DF2, 0.19 eV (57%) in RPBE. An apparent activation energy of sticking is only a rough measure of the saddle's energy from the gas. RPBE has no dispersion term, so can put a state that dispersion binds, as it does a large adsorbed molecule, far too high. The methods' agreement is therefore also counted without it."}, {"for": ["(001)-2×1, at the two atoms of one dimer (bare Si and bare Si)", "(110), at two bonded surface atoms (bare Si and bare Si)"], "about": "Plane-wave PAW DFT on slabs in the DFT code, with no zero-point terms. A learned potential proposed the structures, r²SCAN+rVV10 converged them, and any other method is a single point on those. This sort of step missed our check against measurements. Against 3 measured activation energies of hydrides' and HCl's sticking on Si(001) and Ge(001), with zero-point terms added and the lowest of our mechanisms for each, r²SCAN+rVV10 was off by 0.33 eV on average (98% of their mean size), and too low in each. On the same structures the error was 0.26 eV (77%) in HSE06-D3(BJ), 0.21 eV (62%) in rev-vdW-DF2, 0.19 eV (57%) in RPBE. An apparent activation energy of sticking is only a rough measure of the saddle's energy from the gas. RPBE has no dispersion term, so can put a state that dispersion binds, as it does a large adsorbed molecule, far too high. The methods' agreement is therefore also counted without it. A value “on a cluster” is a hybrid's on the slab, corrected to the named method on a cluster that is cut from it, and so isn't independent of that hybrid's."}], "members": [{"member": "(001)-2×1 with rebonded SB steps, at two neighbouring rebonded atoms at a step's foot (bare Si and bare Si)", "note": "Its own record lists a doubt.", "r²SCAN+rVV10": -0.42, "HSE06-D3(BJ)": -0.59, "rev-vdW-DF2": -0.43, "RPBE": 0.24}, {"member": "(001)-2×1 with unrebonded SB steps, at two neighbouring atoms of a step's edge (bare Si and bare Si)", "r²SCAN+rVV10": -0.41, "HSE06-D3(BJ)": -0.58, "rev-vdW-DF2": -0.42, "RPBE": 0.25}, {"member": "(001)-2×1, at the two atoms of one dimer (bare Si and bare Si)", "r²SCAN+rVV10": -0.4, "HSE06-D3(BJ)": -0.57, "rev-vdW-DF2": -0.41, "RPBE": 0.2, "ωB97M-V on a cluster": -0.54}, {"member": "(110), at two bonded surface atoms (bare Si and bare Si)", "r²SCAN+rVV10": -0.38, "CCSD(T) on a cluster": -0.46, "HSE06-D3(BJ)": -0.55, "rev-vdW-DF2": -0.39, "RPBE": 0.23, "ωB97M-V on a cluster": -0.51}, {"member": "(111), at two neighbouring top atoms (bare Si and bare Si)", "r²SCAN+rVV10": -0.39, "HSE06-D3(BJ)": -0.57, "rev-vdW-DF2": -0.43, "RPBE": 0.22}], "agreement": {"margin": 0.03, "all methods but RPBE and ωB97M-V on a cluster and CCSD(T) on a cluster": {"on_each_member's_sign": {"agree": 5, "disagree": 0}, "on_each_pair's_order": {"agree": 1, "disagree": 0, "too_close_to_tell": 9}}, "all methods": {"on_each_member's_sign": {"agree": 0, "disagree": 5}, "on_each_pair's_order": {"agree": 0, "disagree": 0, "too_close_to_tell": 10}}, "HSE06-D3(BJ) against r²SCAN+rVV10": {"on_each_member's_sign": {"agree": 5, "disagree": 0}, "on_each_pair's_order": {"agree": 1, "disagree": 0, "too_close_to_tell": 9}, "mean_difference": -0.172, "mean_absolute_difference_as_percent_of_the_mean_size": 43.0, "mean_absolute_difference_in_changes_between_members_as_percent_of_their_mean_size": null}, "rev-vdW-DF2 against r²SCAN+rVV10": {"on_each_member's_sign": {"agree": 5, "disagree": 0}, "on_each_pair's_order": {"agree": 1, "disagree": 0, "too_close_to_tell": 9}, "mean_difference": -0.016, "mean_absolute_difference_as_percent_of_the_mean_size": 4.0, "mean_absolute_difference_in_changes_between_members_as_percent_of_their_mean_size": null}, "RPBE against r²SCAN+rVV10": {"on_each_member's_sign": {"agree": 0, "disagree": 5}, "on_each_pair's_order": {"agree": 0, "disagree": 0, "too_close_to_tell": 10}, "mean_difference": 0.628, "mean_absolute_difference_as_percent_of_the_mean_size": 157.0, "mean_absolute_difference_in_changes_between_members_as_percent_of_their_mean_size": null}, "ωB97M-V on a cluster against r²SCAN+rVV10": {"on_each_member's_sign": {"agree": 2, "disagree": 0}, "on_each_pair's_order": {"agree": 0, "disagree": 0, "too_close_to_tell": 1}, "mean_difference": -0.135, "mean_absolute_difference_as_percent_of_the_mean_size": 34.6, "mean_absolute_difference_in_changes_between_members_as_percent_of_their_mean_size": null}}}, {"quantity": "the reaction energy, in eV", "methods_and_checks": [{"for": ["(001)-2×1 with rebonded SB steps, at two neighbouring rebonded atoms at a step's foot (bare Si and bare Si)", "(001)-2×1 with unrebonded SB steps, at two neighbouring atoms of a step's edge (bare Si and bare Si)", "(111), at two neighbouring top atoms (bare Si and bare Si)"], "about": "Plane-wave PAW DFT on slabs in the DFT code, with no zero-point terms. A learned potential proposed the structures, r²SCAN+rVV10 converged them, and any other method is a single point on those. This sort of step missed our check against measurements. Against 3 measured activation energies of hydrides' and HCl's sticking on Si(001) and Ge(001), with zero-point terms added and the lowest of our mechanisms for each, r²SCAN+rVV10 was off by 0.33 eV on average (98% of their mean size), and too low in each. On the same structures the error was 0.26 eV (77%) in HSE06-D3(BJ), 0.21 eV (62%) in rev-vdW-DF2, 0.19 eV (57%) in RPBE. An apparent activation energy of sticking is only a rough measure of the saddle's energy from the gas. RPBE has no dispersion term, so can put a state that dispersion binds, as it does a large adsorbed molecule, far too high. The methods' agreement is therefore also counted without it."}, {"for": ["(001)-2×1, at the two atoms of one dimer (bare Si and bare Si)", "(110), at two bonded surface atoms (bare Si and bare Si)"], "about": "Plane-wave PAW DFT on slabs in the DFT code, with no zero-point terms. A learned potential proposed the structures, r²SCAN+rVV10 converged them, and any other method is a single point on those. This sort of step missed our check against measurements. Against 3 measured activation energies of hydrides' and HCl's sticking on Si(001) and Ge(001), with zero-point terms added and the lowest of our mechanisms for each, r²SCAN+rVV10 was off by 0.33 eV on average (98% of their mean size), and too low in each. On the same structures the error was 0.26 eV (77%) in HSE06-D3(BJ), 0.21 eV (62%) in rev-vdW-DF2, 0.19 eV (57%) in RPBE. An apparent activation energy of sticking is only a rough measure of the saddle's energy from the gas. RPBE has no dispersion term, so can put a state that dispersion binds, as it does a large adsorbed molecule, far too high. The methods' agreement is therefore also counted without it. A value “on a cluster” is a hybrid's on the slab, corrected to the named method on a cluster that is cut from it, and so isn't independent of that hybrid's."}], "members": [{"member": "(001)-2×1 with rebonded SB steps, at two neighbouring rebonded atoms at a step's foot (bare Si and bare Si)", "note": "Its own record lists a doubt.", "r²SCAN+rVV10": -3.38, "HSE06-D3(BJ)": -3.62, "rev-vdW-DF2": -3.43, "RPBE": -2.5}, {"member": "(001)-2×1 with unrebonded SB steps, at two neighbouring atoms of a step's edge (bare Si and bare Si)", "r²SCAN+rVV10": -2.88, "HSE06-D3(BJ)": -3.16, "rev-vdW-DF2": -2.95, "RPBE": -1.66}, {"member": "(001)-2×1, at the two atoms of one dimer (bare Si and bare Si)", "r²SCAN+rVV10": -3.3, "HSE06-D3(BJ)": -3.53, "rev-vdW-DF2": -3.15, "RPBE": -2.17, "ωB97M-V on a cluster": -3.48}, {"member": "(110), at two bonded surface atoms (bare Si and bare Si)", "r²SCAN+rVV10": -2.99, "CCSD(T) on a cluster": -3.06, "HSE06-D3(BJ)": -3.16, "rev-vdW-DF2": -2.83, "RPBE": -1.75, "ωB97M-V on a cluster": -3.11}, {"member": "(111), at two neighbouring top atoms (bare Si and bare Si)", "r²SCAN+rVV10": -3.25, "HSE06-D3(BJ)": -3.52, "rev-vdW-DF2": -3.33, "RPBE": -2.28}], "agreement": {"margin": 0.03, "all methods but RPBE and ωB97M-V on a cluster and CCSD(T) on a cluster": {"on_each_member's_sign": {"agree": 5, "disagree": 0}, "on_each_pair's_order": {"agree": 8, "disagree": 2}}, "all methods": {"on_each_member's_sign": {"agree": 5, "disagree": 0}, "on_each_pair's_order": {"agree": 8, "disagree": 2}}, "HSE06-D3(BJ) against r²SCAN+rVV10": {"on_each_member's_sign": {"agree": 5, "disagree": 0}, "on_each_pair's_order": {"agree": 8, "disagree": 0, "too_close_to_tell": 2}, "mean_difference": -0.238, "mean_absolute_difference_as_percent_of_the_mean_size": 7.5, "mean_absolute_difference_in_changes_between_members_as_percent_of_their_mean_size": 19.8}, "rev-vdW-DF2 against r²SCAN+rVV10": {"on_each_member's_sign": {"agree": 5, "disagree": 0}, "on_each_pair's_order": {"agree": 8, "disagree": 2}, "mean_difference": 0.022, "mean_absolute_difference_as_percent_of_the_mean_size": 3.2, "mean_absolute_difference_in_changes_between_members_as_percent_of_their_mean_size": 53.4}, "RPBE against r²SCAN+rVV10": {"on_each_member's_sign": {"agree": 5, "disagree": 0}, "on_each_pair's_order": {"agree": 9, "disagree": 1}, "mean_difference": 1.09, "mean_absolute_difference_as_percent_of_the_mean_size": 34.4, "mean_absolute_difference_in_changes_between_members_as_percent_of_their_mean_size": 74.0}, "ωB97M-V on a cluster against r²SCAN+rVV10": {"on_each_member's_sign": {"agree": 2, "disagree": 0}, "on_each_pair's_order": {"agree": 1, "disagree": 0}, "mean_difference": -0.15, "mean_absolute_difference_as_percent_of_the_mean_size": 4.8, "mean_absolute_difference_in_changes_between_members_as_percent_of_their_mean_size": 19.4}}}]}